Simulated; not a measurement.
{"formula": "RuRh3", "space_group": "Pm-3m", "property": "electric field gradients and quadrupole couplings", "method": {"name": "r²SCAN", "program": "dft", "known_error": "In our tests on 74 crystals, 83 quadrupole couplings of various elements lay typically 10% from the measured ones, and within 25% four times in five, though small ones can be far off."}, "notes": ["The gradients are for atoms at rest. Vzz is the tensor's principal value of largest size."], "caution": "Some of these results are doubtful; see the notes after them.", "structure": {"cell": {"a": 3.794}, "sites": [["Ru", "1a", 0, 0, 0], ["Rh", "3c", 0, 0.5, 0.5]], "relaxed_in": "r²SCAN", "starting_structure": "a calculated one from the Materials Project"}, "values": {"sites": {"Ru": {"Vzz_1e21_V_per_m2": 0.0}, "Rh": {"Vzz_1e21_V_per_m2": -0.25, "asymmetry": 0.0, "Vzz_axis": "along ⟨100⟩"}}}, "ground_state": {"method": "r²SCAN", "program": "dft", "energy_above_hull_meV_per_atom": 44, "magnetic_order": "none"}, "notes_on_the_results": {"notes": ["At Rh, a coarser mesh of k-points changes the gradient by 10%.", "Among the atoms of Rh, Vzz lies along 3 different directions.", "By Löwdin's projections, Rh's d orbitals hold 8.14 electrons, and dxy + dx²−y² − (dxz + dyz)/2 − dz² is −0.01, with z along the axis of Vzz. These counts move charge from anions to cations, so they compare only between sites with like neighbours, and to about 0.03 electron. A positive imbalance makes Vzz more positive, but uneven p orbitals, which aren't counted, often outweigh it.", "The remaining notes are on the crystal's structure and ground state.", "Another structure of this formula, one built by analogy with a form of RuIr₃, in space group I4/mmm, lies 10 meV per atom below the crystal."]}, "run_times": {"this_property": ["r²SCAN single point with electric field gradients, 2 runs (4 atoms): 12 s (6,750 k-points) and 23 s (19,652 k-points) on 4 vCPUs (AMD EPYC).", "r²SCAN single point (4 atoms, 4,000 k-points): 9 s on 4 vCPUs (AMD EPYC).", "Together these used 2.9 vCPU-minutes."]}}